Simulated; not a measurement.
{"formula": "KBiGeS3", "space_group": "P2_1/m", "property": "Bader charges", "method": {"name": "r²SCAN+rVV10, with Bader's analysis of the density", "program": "our DFT code", "known_error": "In our tests on over 100 crystals, our DFT code's and VASP's mean charges of an element differed by 0.01 e in the median, and by about 0.3 e at most, in perchlorates, where our DFT code's match a calculation with all the electrons."}, "notes": ["Sites are numbered by element in the order of the structure's list, and are given only where an element's atoms differ by 0.05 e or more.", "A Bader charge is not an oxidation state: in a salt it's usually smaller, and in an alloy it also counts how the atoms share the space.", "Our own script averages the atoms' charges, and gives any maximum of the density on a bond between two like atoms of a non-metal or metalloid to those atoms.", "The values leave out spin–orbit coupling.", "The remaining notes are on the crystal's structure and ground state.", "Without spin–orbit coupling, the gap in r²SCAN+rVV10 of a compound of Pb, Bi or Po can be far wider than the real one, as it is in PbTe and Bi₂Te₃.", "With spin–orbit coupling a gap in r²SCAN+rVV10 is usually too narrow, so it needn't be nearer the real one than the gap without."], "values": {"mean_charges_e": {"K": 0.83, "Bi": 1.38, "Ge": 0.73, "S": -0.98}, "charges_of_unlike_sites_e": {"S1": -0.99, "S2": -1.01, "S3": -0.95}, "mean_basin_volumes_Å3": {"K": 21.3, "Bi": 21.6, "Ge": 17.7, "S": 32.0}}, "structure": {"cell": {"a": 8.134, "b": 3.887, "c": 10.83, "beta": 107.2}, "sites": [["K", "2e", 0.251, 0.25, 0.2953], ["Bi", "2e", 0.6443, 0.25, 0.154], ["Ge", "2e", 0.1262, 0.25, 0.5598], ["S", "2e", 0.0856, 0.25, 0.7609], ["S", "2e", 0.6063, 0.25, 0.8855], ["S", "2e", 0.6677, 0.25, 0.4175]], "relaxed_in": "r²SCAN+rVV10", "starting_structure": "a calculated one from the Alexandria database"}, "ground_state": {"method": "r²SCAN+rVV10", "program": "our DFT code", "energy_above_hull_meV_per_atom": 71, "magnetic_order": "none"}, "notes_on_the_results": {"notes": ["The basins leave out 4% of the cell, where the density is under 0.001 electrons per bohr³."]}, "run_times": {"this_property": ["Our DFT code, r²SCAN+rVV10 single point with Bader charges (12 atoms, 120 k-points): 14 s on 16 vCPUs (Intel Xeon)."]}}